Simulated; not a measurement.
{"formula": "ScZrPd2Zn2", "space_group": "P-3m1", "property": "plasma frequency and Fermi velocity", "method": {"name": "r²SCAN", "program": "The DFT code and BoltzTraP2 26.3.1", "known_error": "In our tests on 28 metals, its plasma frequencies missed the measured ones by 13% in the median and were mostly too high, most of all in the magnets Fe and FeSn, at 1.7 and 2.6 times the measured."}, "notes": ["BoltzTraP2 interpolated the bands from 231 irreducible k-points. The sums over the Fermi surface are at 300 K, without spin–orbit coupling. The plasma frequency is Drude's, unscreened. All electrons are taken to have one mean free path λ, which isn't calculated. Correlations that make electrons heavier are left out."], "structure": {"cell": {"a": 4.424, "c": 5.97}, "sites": [["Sc", "1a", 0, 0, 0], ["Zr", "1b", 0, 0, 0.5], ["Pd", "2d", "1/3", "2/3", 0.2503], ["Zn", "2d", "1/3", "2/3", 0.7515]], "relaxed_in": "r²SCAN", "starting_structure": "a calculated one from the Alexandria database"}, "values": {"plasma_frequency_eV": 4.21, "rms_fermi_velocity_1e5_m_per_s": 4.22, "resistivity_times_mean_free_path_1e-16_ohm_m2": 13.0, "lowest_plasma_frequency_eV": 4.01, "highest_plasma_frequency_eV": 4.31, "resistivity_times_mean_free_path_along_best_axis_1e-16_ohm_m2": 12.4, "resistivity_times_mean_free_path_along_worst_axis_1e-16_ohm_m2": 14.1}, "ground_state": {"method": "r²SCAN", "program": "dft", "energy_above_hull_meV_per_atom": 58, "magnetic_order": "none"}, "notes_on_the_results": {"notes": ["The plasma frequency is 4.31 eV in the ab plane and 4.01 along c, with a root mean square of 4.21. On their own k-mesh, these sums have 0.64 states per eV and atom at the Fermi level.", "The resistivity times λ is 12.4 × 10⁻¹⁶ Ω m² in the ab plane and 14.1 along c, with a harmonic mean of 13.0."]}, "run_times": {"this_property": ["r²SCAN single point with band energies, 3 runs (6 atoms, 525 k-points): from 13 s (bands at 98 k-points) to 19 s (bands at 320 k-points) on 4 vCPUs (AMD EPYC), summing to 46 s.", "BoltzTraP2, band interpolation and Boltzmann transport, 2 runs (6 atoms, 7 bands): 9 s (98 irreducible k-points) and 9 s (231 irreducible k-points) on 4 vCPUs (AMD EPYC).", "Together these used 4.3 vCPU-minutes."]}}